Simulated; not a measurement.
{"formula": "Sr6SbP2I3", "space_group": "C2/m", "property": "Bader charges", "method": {"name": "r²SCAN+rVV10, with Bader's analysis of the density", "program": "our DFT code", "known_error": "In our tests on over 100 crystals, our DFT code's and VASP's mean charges of an element differed by 0.01 e in the median, and by about 0.3 e at most, in perchlorates, where our DFT code's match a calculation with all the electrons."}, "notes": ["A Bader charge is not an oxidation state: in a salt it's usually smaller, and in an alloy it also counts how the atoms share the space.", "Our own script averages the atoms' charges, and gives any maximum of the density on a bond between two like atoms of a non-metal or metalloid to those atoms.", "The values leave out spin–orbit coupling.", "The remaining notes are on the crystal's structure and ground state.", "The gap in r²SCAN+rVV10 is typically 20 to 30% too narrow, by our tests."], "values": {"mean_charges_e": {"Sr": 1.45, "Sb": -1.98, "P": -2.06, "I": -0.86}, "mean_basin_volumes_Å3": {"Sr": 21.2, "Sb": 55.1, "P": 44.2, "I": 53.3}}, "structure": {"cell": {"a": 7.99, "b": 13.836, "c": 8.23, "beta": 108.9}, "sites": [["Sr", "4i", 0.2839, 0, 0.7997], ["Sr", "8j", 0.2424, 0.1754, 0.2008], ["Sb", "2a", 0, 0, 0], ["P", "4g", 0, 0.3333, 0], ["I", "2d", 0, 0.5, 0.5], ["I", "4h", 0, 0.1645, 0.5]], "relaxed_in": "r²SCAN+rVV10", "starting_structure": "a calculated one from the Alexandria database"}, "ground_state": {"method": "r²SCAN+rVV10", "program": "our DFT code", "energy_above_hull_meV_per_atom": 10, "magnetic_order": "none"}, "run_times": {"this_property": ["Our DFT code, r²SCAN+rVV10 single point with Bader charges (12 atoms, 100 k-points): 31 s on 16 vCPUs (Intel Xeon)."]}}